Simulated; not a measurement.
{"formula": "MnSe2", "space_group": "Pa-3", "property": "the band gap in the modified Becke–Johnson potential, a semilocal stand-in for a hybrid", "method": {"name": "the mBJ potential, starting from the crystal as relaxed in r²SCAN", "program": "VASP 6.6.1", "run_in": "mBJ", "in_general": "Tran and Blaha's potential (2009) is made for gaps. It is self-consistent on the ground state's structure and magnetic order, without spin–orbit coupling. In our tests against measured gaps, it erred by 0.2 eV without bias for 29 common s–p semiconductors, where r²SCAN was 0.55 too low. mBJ averaged 0.7 too low for wide-gap insulators, 0.4 for empty d shells and 1.3 for copper(I). Open d shells can be far off. VASP gives the potential and its levels, and our own scripts find the band edges.", "caveats": ["The authors of mBJ fitted its two parameters to the measured band gaps of 23 solids, and this crystal may have been among them."]}, "structure": {"cell": {"a": 6.407}, "sites": [["Mn", "4a", 0, 0, 0], ["Se", "8c", 0.3924, 0.3924, 0.3924]], "relaxed_in": "r²SCAN", "starting_structure": "a measured one from the Crystallography Open Database"}, "values": {"band_gap_in_mBJ_in_eV": 0.89, "excess_of_the_least_direct_gap_over_the_band_gap_in_mBJ_in_eV": 0.22}, "notes_on_the_results": {"notes": ["Band gap in mBJ, by VASP, on the structure and in the magnetic order that r²SCAN gave: 0.89 eV, indirect. The least direct gap is 1.11 eV. That is in the zone of the magnetic cell, which is twice as large as the crystal's primitive cell and folds its bands.", "The potential's strength c, which follows from the cell's mean of |∇ρ|/ρ, is 1.24. Becke and Johnson's own potential has c = 1.", "Band gap in r²SCAN itself, by our DFT code in the ground state: 0.77 eV, indirect.", "Moments within atomic spheres in mBJ: Mn 4.31 μB (r²SCAN has 4.34)."]}, "run_times": {"this_calculation": ["VASP, mBJ ground state and band-edge search, including its r²SCAN start (24 atoms, 48 k-points, spin-polarised): 88 min on 16 vCPUs (Intel Xeon)."]}}